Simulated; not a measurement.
{"formula": "In2Te3", "space_group": "Imm2", "property": "electronic permittivity and Born charges", "method": {"name": "HSE06 perturbation theory, with the ions held, on the structure from r²SCAN+rVV10", "program": "dft", "known_error": "In our tests of HSE06 on 19 crystals without moments, the electronic permittivity was typically 2% from the measured one, and at worst 35% too low."}, "notes": ["Those differ slightly, which adds to the error of any difference between the runs, and can by itself fail a check.", "The structure's stability wasn't tested in HSE06.", "The values leave out spin–orbit coupling.", "The remaining notes are on the crystal's structure and ground state.", "Without spin–orbit coupling, a narrow gap in r²SCAN+rVV10 of a compound of Sb, Te, Hg or Tl can be too wide as well as too narrow."], "caution": "Some of these results are doubtful; see the notes after them.", "structure": {"cell": {"a": 4.377, "b": 13.178, "c": 6.247}, "sites": [["In", "4d", 0, 0.16, 0], ["Te", "2a", 0, 0, 0.2784], ["Te", "4d", 0, 0.3502, 0.2085]], "relaxed_in": "r²SCAN+rVV10", "starting_structure": "a calculated one from the Materials Project"}, "values": {"electronic_permittivity": null, "refractive_index": null, "principal_refractive_indices": null, "birefringence": null, "reflectance_below_the_gap": null, "electronic_polarisability_Å3_per_formula_unit": null, "electronic_permittivity_tensor": null, "born_charges_e": null}, "ground_state": {"method": "r²SCAN+rVV10", "program": "dft", "energy_above_hull_meV_per_atom": 9, "magnetic_order": "none"}, "notes_on_the_results": {"notes": ["The numbers that follow are only as calculated, and are too unsure to count as results. The response to a field didn't converge with the k-points of our usual mesh, and no finer one was run.", "Electronic permittivity ε∞, with the ions held: 7.97 along a, 8.28 along b and 8.05 along c, with a mean of 8.10. Well below the gap and above the vibrations, the mean gives a refractive index of 2.846, and the birefringence is 0.055.", "Born charges in e, as means over directions: In +2.79, Te1 −1.63 (principal values −2.55, −1.66 and −0.69), Te2 −1.97 (principal values −2.56, −2.53 and −0.83).", "Where the gap without exact exchange is narrow or closed, as it is here, HSE06's electronic permittivity can be far off.", "The remaining notes are on the crystal's structure and ground state.", "The crystal lies 9 meV per atom above another structure of this formula, one from our own calculations in space group Cc."]}, "run_times": {"this_property": ["HSE06 single point (5 atoms, 48 k-points): 18 s on 16 vCPUs (AMD EPYC).", "HSE06 DFPT permittivity and Born charges with their ground state (5 atoms, 48 k-points): 14 min on 16 vCPUs (AMD EPYC).", "r²SCAN DFPT permittivity and Born charges with their ground state (5 atoms, 48 k-points): 1.9 min on 4 vCPUs (AMD EPYC).", "r²SCAN DFPT permittivity and Born charges with their ground state (5 atoms, 192 k-points, further k-points of its own for the field's response): 52 s on 16 vCPUs (AMD EPYC).", "Together these used 4.1 vCPU-hours."]}}